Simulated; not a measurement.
{"formula": "Ba2PtBi3", "space_group": "Fmmm", "property": "electric field gradients and quadrupole couplings", "method": {"name": "r²SCAN+rVV10", "program": "dft", "known_error": "These runs use's own PAW data, which differ from the ground state's."}, "notes": ["Spin–orbit coupling is left out, which can move the gradients at and beside Pt and Bi. In our tests it moved some heavy elements' by next to nothing, and Bi's in Bi₂Se₃ by over half.", "We haven't compared a gradient at Pt with measurement, so the known error doesn't cover it."], "caution": "Some of these results are doubtful; see the notes after them.", "values": {"sites": {"Ba1": {"Vzz_1e21_V_per_m2": 2.33, "asymmetry": 0.54, "isotope": "137Ba", "quadrupole_coupling_size_MHz": 13.3, "highest_NQR_line_MHz": 6.96}, "Ba2": {"Vzz_1e21_V_per_m2": -2.68, "asymmetry": 0.73, "isotope": "137Ba", "quadrupole_coupling_size_MHz": 15.3, "highest_NQR_line_MHz": 8.29}, "Pt": {"Vzz_1e21_V_per_m2": -23.0, "asymmetry": 0.16}, "Bi1": {"Vzz_1e21_V_per_m2": -79.2, "asymmetry": 0.42, "Vzz_axis": "along b", "isotope": "209Bi", "quadrupole_coupling_size_MHz": 808, "highest_NQR_line_MHz": 133}, "Bi2": {"Vzz_1e21_V_per_m2": 70.2, "asymmetry": 0.22, "Vzz_axis": "at 82° to its shortest bond (to Pt)", "isotope": "209Bi", "quadrupole_coupling_size_MHz": 716, "highest_NQR_line_MHz": 119}}}, "structure": {"cell": {"a": 9.759, "b": 9.839, "c": 17.693}, "sites": [["Ba", "8f", 0.25, 0.25, 0.25], ["Ba", "8h", 0, 0.2444, 0], ["Pt", "8i", 0, 0, 0.1345], ["Bi", "8i", 0, 0, 0.2896], ["Bi", "16n", 0.2376, 0, 0.4093]], "relaxed_in": "r²SCAN+rVV10", "starting_structure": "a calculated one from the Alexandria database"}, "ground_state": {"method": "r²SCAN+rVV10", "program": "dft", "energy_above_hull_meV_per_atom": 98, "magnetic_order": "none"}, "notes_on_the_results": {"notes": ["The gradients are for atoms at rest. Vzz is the tensor's principal value of largest size. A coupling is the size of eQVzz/h, for the isotope's tabulated quadrupole moment Q (Stone, IAEA, INDC(NDS)-0833, 2021, and for Bi arXiv:2503.19488). A site's number counts its element's sites in the structure's order.", "By Löwdin's projections in the DFT code, Bi1's p orbital along the axis of Vzz holds 1.39 electrons, and the two across it 0.99 each on average; Bi2's p orbital along the axis of Vzz holds 0.93 electrons, and the two across it 1.27 each on average. These counts move charge from anions to cations, so they compare only between sites with like neighbours, and to about 0.03 electron. In our tests such counts followed large changes of a gradient, but not always those of about 10%.", "The gradient at Pt is what is left of large parts that cancel.", "At Ba1, Ba2 and Pt, a coarser mesh of k-points may change the gradient by up to a quarter, or by 0.04 × 10²¹ V/m² where it is small."]}, "run_times": {"this_property": ["r²SCAN+rVV10 single point with electric field gradients (12 atoms, 512 k-points): 2.2 min on 4 vCPUs (Intel Xeon).", "r²SCAN+rVV10 single point with electric field gradients on a coarser k-mesh as a check (12 atoms, 200 k-points): 68 s on 4 vCPUs (Intel Xeon).", "r²SCAN+rVV10 single point (12 atoms, 200 k-points): 38 s on 16 vCPUs (Intel Xeon).", "Together these used 24 vCPU-minutes."]}}